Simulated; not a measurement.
{"formula": "Na3Cd2Cl7", "space_group": "Cmc2_1", "property": "band gap", "method": {"name": "HSE06, without phonons or spin–orbit coupling, but for the values that name the coupling", "program": "dft"}, "structure": {"cell": {"a": 23.464, "b": 6.773, "c": 7.24}, "sites": [["Na", "4a", 0, 0.2245, 0], ["Na", "8b", 0.1918, 0.2501, 0.1828], ["Cd", "8b", 0.1049, 0.2477, 0.5897], ["Cl", "4a", 0, 0.385, 0.6381], ["Cl", "8b", 0.0752, 0.0728, 0.2715], ["Cl", "8b", 0.1337, 0.4353, 0.8953], ["Cl", "8b", 0.2068, 0.1196, 0.54]], "relaxed_in": "r²SCAN", "starting_structure": "a calculated one from the Alexandria database"}, "values": {"band_gap_eV": 4.56, "gap_type": "direct", "valence_top_at": "Γ", "conduction_bottom_at": "Γ", "least_direct_gap_eV": 4.56, "band_gap_with_spin_orbit_eV": 4.56}, "ground_state": {"method": "r²SCAN", "program": "dft", "energy_above_hull_meV_per_atom": 21, "band_gap_eV": 3.85, "magnetic_order": "none"}, "notes_on_the_results": {"notes": ["Spin–orbit coupling doesn't change the gap in r²SCAN on this structure, and so is taken not to change HSE06's."], "on_the_method": {"known_error": "In our tests on ten ionic halides to which it gave 4 to 6 eV, HSE06 was 1.1 to 2.6 eV narrower than the measured band gap."}}, "run_times": {"this_property": ["HSE06 single point with band energies (24 atoms, 15 k-points, bands at 5 k-points): 72 s on 16 vCPUs (Intel Xeon).", "r²SCAN+SOC single point with band energies (24 atoms, 20 k-points, with a search for the band edges over many further k-points): 2.2 min on 16 vCPUs (Intel Xeon).", "Together these used 54 vCPU-minutes.", "Of these, the runs added for a study of the band edges with spin–orbit coupling (methods run: r²SCAN+SOC) used 35 vCPU-minutes.", "A calculation may also rest on runs that weren't added for it."]}}